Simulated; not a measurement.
{"formula": "Ca10(CO3)(PO4)6", "space_group": "P1", "property": "relaxed structure and formation energy", "method": {"name": "r²SCAN", "program": "dft", "known_error": "On oxides and halides in our tests, it missed measured formation enthalpies by 0.07 eV per atom and volumes by 1% on average. Its competing phases and elements may have used any of our builds. Put on one zero, their energies agreed within 0.13 meV per atom in nine of ten, but about one magnetic run in fifty ended in another state."}, "notes": ["The hull is built from a list of measured and predicted phases of these elements, in the same method. Most of those were relaxed by a learned potential and then loosely by DFT, which in a few left the potential's cell as it was.", "A label such as Ca1 counts that element's sites, in the structure's order.", "Our list of phases has no other structure of this formula, so none was compared.", "The relaxed crystal is itself among the listed phases, one from the Materials Project.", "The gap in r²SCAN is typically 20 to 30% too narrow, by our tests."], "values": {"formation_energy_eV_per_atom": -3.068, "energy_above_hull_meV_per_atom": 0, "cohesive_energy_eV_per_atom": 5.92, "band_gap_eV": 5.87, "gap_is_direct": false, "least_direct_gap_eV": 5.89, "density_g_per_cm3": 3.16, "volume_Å3_per_atom": 12.33, "magnetic_order": "none", "dimensions_of_bonding": 3, "is_polar": true, "nearest_neighbours_Å": {"C–O": 1.26, "P–O": 1.53, "Ca–O": 2.28}, "neighbours": {"Ca1": "6 O at 2.29 to 2.55 Å [1 more O at 3.05 Å]", "Ca2 and Ca7": "7 O at 2.28 to 2.74 Å [more O from 3.19 Å]", "Ca3": "8 O (5 at 2.34 to 2.39 and 3 at 2.87 to 3.03 Å) [2 more O at 3.44 to 3.49 Å]", "Ca4 and Ca5": "9 O at 2.32 to 2.94 Å", "Ca6": "6 O at 2.30 to 2.66 Å [1 more O at 3.04 Å]", "Ca8": "9 O at 2.33 to 2.94 Å", "Ca9": "8 O (6 at 2.31 to 2.43 and 2 at 2.74 to 2.91 Å)", "Ca10": "7 O at 2.31 to 2.66 Å [1 more O at 3.12 Å]", "C": "3 O (1 at 1.26, 1 at 1.28 and 1 at 1.29 Å)", "P1, P2, P3, P4, P5 and P6": "4 O at 1.53 to 1.56 Å", "O1, O2, O10, O11, O13, O14, O21 and O22": "1 P at 1.54 to 1.55 Å and 3 Ca at 2.30 to 2.92 Å", "O3, O6, O15, O17, O18, O19, O23 and O25": "1 P at 1.54 to 1.55 Å and 3 Ca (2 at 2.31 to 2.49 and 1 at 2.66 to 2.91 Å)", "O4 and O8": "1 C at 1.26 to 1.28 Å and 2 Ca at 2.30 to 2.39 Å", "O5": "1 P at 1.54 Å and 3 Ca (1 at 2.31, 1 at 2.65 and 1 at 2.94 Å)", "O7, O9 and O20": "1 P at 1.53 to 1.54 Å and 2 Ca at 2.31 to 2.41 Å", "O12": "1 C at 1.29 Å and 3 Ca (1 at 2.28, 1 at 2.46 and 1 at 2.94 Å)", "O16, O26 and O27": "1 P at 1.55 to 1.56 Å and 3 Ca at 2.29 to 2.56 Å", "O24": "1 P at 1.54 Å and 3 Ca (1 at 2.35, 1 at 2.49 and 1 at 3.03 Å)"}, "shortest_distances_of_other_pairs_Å": {"Ca–C": 2.91, "Ca–P": 3.09, "Ca–Ca": 3.39}, "lowest_mixture_of_other_formulas": [{"formula": "Ca3(PO4)2", "space_group": "R3", "share_of_atoms": 0.886, "formation_energy_eV_per_atom": -3.138, "structure_is_from": "the Materials Project"}, {"formula": "CaCO3", "space_group": "R-3c", "share_of_atoms": 0.114, "formation_energy_eV_per_atom": -2.433, "structure_is_from": "the Materials Project"}], "energy_above_that_mixture_meV_per_atom": -10}, "measured": ["Measured on Ca10(PO4)6CO3 (apatite): density 3.16 g/cm³ (X-ray density, from lattice parameters)."], "structure": {"cell": {"a": 6.854, "b": 9.375, "c": 9.631, "alpha": 61.23, "beta": 89.21, "gamma": 88.99}, "sites": [["Ca", "1a", 0, 0, 0], ["Ca", "1a", 0.0024, 0.7026, 0.5432], ["Ca", "1a", 0.0038, 0.4707, 0.2615], ["Ca", "1a", 0.2529, 0.0545, 0.6037], ["Ca", "1a", 0.2696, 0.393, 0.9205], ["Ca", "1a", 0.5121, 0.9667, 0.2779], ["Ca", "1a", 0.5136, 0.4456, 0.5399], ["Ca", "1a", 0.5204, 0.7418, 0.0041], ["Ca", "1a", 0.7461, 0.0631, 0.5784], ["Ca", "1a", 0.7724, 0.3968, 0.9435], ["C", "1a", 0.2687, 0.7244, 0.2621], ["P", "1a", 0.008, 0.0829, 0.2965], ["P", "1a", 0.0051, 0.3143, 0.639], ["P", "1a", 0.0192, 0.7489, 0.8642], ["P", "1a", 0.507, 0.1254, 0.8873], ["P", "1a", 0.5057, 0.3582, 0.2286], ["P", "1a", 0.511, 0.6925, 0.667], ["O", "1a", 0.0016, 0.1947, 0.1154], ["O", "1a", 0.0017, 0.3904, 0.7496], ["O", "1a", 0.025, 0.5626, 0.9298], ["O", "1a", 0.1116, 0.6596, 0.3394], ["O", "1a", 0.1896, 0.9716, 0.3502], ["O", "1a", 0.2053, 0.3321, 0.5589], ["O", "1a", 0.222, 0.8175, 0.8556], ["O", "1a", 0.26, 0.8265, 0.1165], ["O", "1a", 0.2981, 0.1345, 0.9403], ["O", "1a", 0.3196, 0.6164, 0.6518], ["O", "1a", 0.3262, 0.4722, 0.175], ["O", "1a", 0.4396, 0.6904, 0.326], ["O", "1a", 0.4984, 0.88, 0.5841], ["O", "1a", 0.5068, 0.2432, 0.4087], ["O", "1a", 0.516, 0.0612, 0.7663], ["O", "1a", 0.5083, 0.2583, 0.1382], ["O", "1a", 0.5501, 0.6158, 0.8473], ["O", "1a", 0.5785, 0.303, 0.8103], ["O", "1a", 0.6393, 0.014, 0.0287], ["O", "1a", 0.6759, 0.6399, 0.5913], ["O", "1a", 0.6887, 0.4666, 0.1744], ["O", "1a", 0.8287, 0.9712, 0.353], ["O", "1a", 0.8455, 0.3912, 0.5108], ["O", "1a", 0.8789, 0.7826, 0.9723], ["O", "1a", 0.9461, 0.8354, 0.6903], ["O", "1a", 0.9663, 0.1285, 0.7304], ["O", "1a", 1.0062, 0.1842, 0.3849]], "relaxed_in": "r²SCAN", "before_relaxation": {"source": "a calculated one from the Materials Project", "space_group": "P1", "cell": {"a": 6.935, "b": 9.474, "c": 9.67, "alpha": 61.93, "beta": 89.77, "gamma": 89.09}, "sites": [["Ca", "1a", 0, 0, 0], ["Ca", "1a", 0.0002, 0.6968, 0.5434], ["Ca", "1a", 0.006, 0.4585, 0.2693], ["Ca", "1a", 0.2476, 0.0455, 0.6074], ["Ca", "1a", 0.2733, 0.3927, 0.9238], ["Ca", "1a", 0.5055, 0.9623, 0.2737], ["Ca", "1a", 0.5123, 0.4356, 0.5445], ["Ca", "1a", 0.5221, 0.7356, 0.0163], ["Ca", "1a", 0.7417, 0.0529, 0.585], ["Ca", "1a", 0.7744, 0.3938, 0.9475], ["C", "1a", 0.2746, 0.7197, 0.2666], ["P", "1a", 0.0031, 0.0731, 0.3012], ["P", "1a", 0.0038, 0.3113, 0.6409], ["P", "1a", 0.0182, 0.7431, 0.8738], ["P", "1a", 0.5072, 0.1221, 0.8879], ["P", "1a", 0.5079, 0.3527, 0.2327], ["P", "1a", 0.5112, 0.6869, 0.6696], ["O", "1a", 0.0004, 0.1846, 0.1204], ["O", "1a", 0.0054, 0.3876, 0.7527], ["O", "1a", 0.0266, 0.5575, 0.9406], ["O", "1a", 0.1201, 0.6504, 0.3406], ["O", "1a", 0.1885, 0.9679, 0.3615], ["O", "1a", 0.2015, 0.3241, 0.5606], ["O", "1a", 0.2182, 0.8139, 0.8695], ["O", "1a", 0.2648, 0.8424, 0.1307], ["O", "1a", 0.3001, 0.1376, 0.9374], ["O", "1a", 0.3209, 0.6108, 0.652], ["O", "1a", 0.3265, 0.4634, 0.1761], ["O", "1a", 0.4489, 0.6733, 0.3226], ["O", "1a", 0.4972, 0.8731, 0.5867], ["O", "1a", 0.5085, 0.2413, 0.4127], ["O", "1a", 0.5121, 0.0583, 0.7655], ["O", "1a", 0.5138, 0.2508, 0.1431], ["O", "1a", 0.5483, 0.613, 0.8506], ["O", "1a", 0.586, 0.2959, 0.8142], ["O", "1a", 0.6374, 0.0072, 0.0293], ["O", "1a", 0.676, 0.633, 0.5961], ["O", "1a", 0.6881, 0.4624, 0.1787], ["O", "1a", 0.8293, 0.9574, 0.3512], ["O", "1a", 0.8457, 0.3923, 0.5122], ["O", "1a", 0.8762, 0.7783, 0.9795], ["O", "1a", 0.9478, 0.826, 0.6986], ["O", "1a", 0.961, 0.1275, 0.731], ["O", "1a", 0.9904, 0.1749, 0.39]]}}, "notes_on_the_results": {"notes": ["DFT reaches this structure both by itself and after a learned potential has taken the relaxation's first steps. No distortion of lower symmetry was looked for, except any that an order of spins or orbitals brings, so the crystal may be unstable against one.", "Through its 6 to 9 O, each Ca shares faces with 0 to 2 Ca, edges with 2 to 6 Ca, 0 to 1 C and 0 to 3 P, and corners with 1 to 7 Ca, 0 to 1 C and 3 to 5 P. Through its 3 O, C shares an edge with 1 Ca, and corners with 5 Ca. Through their 4 O, P1, P2 and P5 each share edges with 3 Ca, and corners with 6 Ca. Through their 4 O, P3, P4 and P6 each share edges with 2 Ca, and corners with 7 Ca.", "The formation energy is relative to fcc Ca, graphite, black P (measured enthalpies usually start from red P or else from white P, which lies higher) and O₂ molecules.", "No moments survive from a start with parallel spins.", "The band gap is indirect, from the zone-boundary point k = (0, 0, 0.5) to Γ. The least direct gap lies at Γ. Here k is in the reciprocal axes of the conventional cell."]}, "run_times": {"relaxation_and_ground_state": ["The learned potential PET-MAD, first guess at the structure, which DFT may not use (44 atoms): 46 s on 4 vCPUs (AMD EPYC).", "r²SCAN single point, 3 runs (44 atoms): from 30 s (24 k-points, spin-polarised) to 51 s (80 k-points) on 16 vCPUs (AMD EPYC), summing to 1.9 min.", "r²SCAN relaxation, 2 runs (44 atoms): 20 s (12 k-points, 7 steps) and 30 s (24 k-points, 5 steps) on 16 vCPUs (AMD EPYC).", "r²SCAN single point with band energies, 2 runs (44 atoms, 24 k-points): 27 s (bands at 15 k-points) and 1.7 min (bands at 106 k-points) on 16 vCPUs (AMD EPYC).", "Together these used 80 vCPU-minutes."]}}